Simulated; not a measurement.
{"formula": "RaSbO2At", "space_group": "Cmcm", "property": "refractive index and optical absorption", "method": {"name": "r²SCAN+rVV10 by independent particles, moved to HSE06's gap, without excitons, local fields, phonons or spin–orbit coupling", "program": "dft", "known_error": "In our tests on 54 crystals with direct gaps over 1.2 eV, it missed the refractive index measured below the gap by 3% on average, while Abbe numbers were about a quarter too high, and absorption near the edge was often only half the measured."}, "notes": ["If p, d or f levels of Sb and At form a band edge, spin–orbit coupling mixes them, which can brighten a weak or forbidden transition, though not one that parity forbids.", "The onsets share the error of HSE06's gap. We have no test against measurement on compounds of Po or At, and in our tests on 56 of Tl, Pb or Bi, HSE06 without spin–orbit coupling missed the measured gap by 0.5 eV on average, and was usually too wide.", "Coordinates of k are in the reciprocal axes of the conventional cell.", "The remaining notes are on the crystal's structure and ground state.", "Nearly all the compounds of At and Ra from which the hull is built are copies of like elements' compounds, so a missing competing phase is likelier than usual.", "Spin–orbit coupling, left out unless a result names it, is strong in At. In our r²SCAN tests it raised four astatides' formation energies by 0.2 eV per At atom, lowered KAtF₄'s by as much, and narrowed the astatides' gaps by up to 0.9 eV.", "The gap in r²SCAN+rVV10 is typically 20 to 30% too narrow, by our tests.", "With spin–orbit coupling a gap in r²SCAN+rVV10 is usually too narrow, so it needn't be nearer the real one than the gap without."], "caution": "Some of these results are doubtful; see the notes after them.", "structure": {"cell": {"a": 6.192, "b": 15.174, "c": 5.662}, "sites": [["Ra", "4c", 0, 0.1052, 0.25], ["Sb", "4c", 0, 0.4415, 0.25], ["O", "8e", 0.2928, 0, 0], ["At", "4c", 0, 0.7459, 0.25]], "relaxed_in": "r²SCAN+rVV10", "starting_structure": "a guess, made by putting other elements into another crystal's structure, with its cell estimated from like compounds, by learned potentials and a fit to DFT's volumes"}, "values": {"refractive_index_at_long_wavelengths": 2.13, "electronic_permittivity": 4.52, "refractive_index_at_589_nm": 2.2, "refractive_index_at_589_nm_by_polarisation": {"along a": 2.2, "along b": 2.17, "along c": 2.25}, "birefringence_at_long_wavelengths": 0.078, "birefringence_at_589_nm": 0.083, "abbe_number": 20, "onset_of_direct_absorption_at_1_per_μm_eV": 3.73, "onset_above_band_gap_eV": 0.43, "onset_of_direct_absorption_at_10_per_μm_eV": 4.7, "direct_absorption_at_589_nm_per_μm": 0, "efficiency_of_an_ideal_solar_cell_0.5_μm_thick_by_direct_absorption_percent": 0.7}, "ground_state": {"method": "r²SCAN+rVV10", "program": "dft", "energy_above_hull_meV_per_atom": 0, "magnetic_order": "none"}, "notes_on_the_results": {"notes": ["Every transition is moved up by 0.61 eV, which makes the least direct gap 3.36 eV, as in HSE06. The band gap in HSE06 is 3.29 eV, and without phonons nothing is absorbed between the two.", "The transition across r²SCAN+rVV10's least direct gap, at a point near k = (0.38, 0.05, 0), is weak: its Kane energy 2|p|²/m is 0.04 eV, as a mean over polarisations (0.00 along a, 0.11 along b and 0.00 along c). The first transition at that point whose mean Kane energy is 1 eV or more lies 1.36 eV higher.", "Direct absorption that is under 1 per μm, but can still matter in a thick piece, begins at the least direct gap of 3.36 eV.", "The polarisations' onsets lie close together: their spread, from where one reaches 1 per μm to where all do, is 0.08 eV.", "Up to 10 eV, the mean ε₂, smoothed by 0.1 eV, has peaks of 7.2 at 6.3 eV and 7.0 at 6.8 eV.", "Spin–orbit coupling, which is left out, narrows the least direct gap by 0.42 eV, and may move the onsets by as much. A solar cell's efficiency could be far from this one."]}, "run_times": {"this_property": ["HSE06 single point with band energies (10 atoms, 36 k-points, bands at 5 k-points): 14 s on 32 vCPUs (Intel Xeon).", "r²SCAN+rVV10 single point with independent-particle optics, 2 runs (10 atoms, 75 k-points): 48 s (1 k-point for the optics, 32 empty bands) and 10 min (59 empty bands, k·p interpolation between the k-points) on 4 vCPUs (Intel Xeon).", "Together these used 51 vCPU-minutes."]}}